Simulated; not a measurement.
{"formula": "La2NiGa10", "space_group": "I4/mmm", "property": "surface energy and work function", "of": {"face": "(1 0 1)", "terminations": ["La, with Ga at 0.40 Å beneath it as cut", "Ga, with Ga at 0.23 Å, Ga at 0.63 Å, Ga at 0.86 Å, Ga at 1.28 Å, Ga at 1.51 Å and Ga at 1.91 Å beneath it as cut"]}, "method": {"name": "r²SCAN on a slab", "program": "dft", "known_error": "In our r²SCAN tests, work functions were 0.2 eV too low on average and up to 0.7 (37 faces of 16 crystals), and five elements' mean surface energies within 21% of measurement; compounds' are untested."}, "notes": ["The slab has no spin, so any moment that Ni would take up at the face is left out.", "The surface stress is rough: in our test on one face of a metal, it went from 0.8 to 1.9 N/m with the mesh and the thickness.", "The cut breaks 24.4 La–Ga (3.24 to 3.54 Å), 17.4 Ga–Ga (2.58 to 3.07 Å) and 3.5 Ni–Ga (2.51 Å) bonds per nm², for the two new faces together.", "The slab's two sides differ, so its energy and stress are their means, and any pair of numbers is in the order of the terminations.", "The slab is bare and stoichiometric. A learned potential (PET-OMat) chose its cut and starting positions, from which r²SCAN relaxed it, with its middle held. A reconstruction may have been missed, and no other thickness was tried."], "values": {"mean_surface_energy_J_per_m2": 1.0, "work_function_eV": [3.07, 4.59], "mean_tensile_surface_stress_averaged_over_directions_N_per_m": 1.6, "outer_atoms_move_out_from_slab_middle_A": [{"La": -0.2}, {"Ga": -0.11}]}, "structure": {"cell": {"a": 4.342, "c": 26.095}, "sites": [["La", "4e", 0, 0, 0.1428], ["Ni", "2a", 0, 0, 0], ["Ga", "4d", 0, 0.5, 0.25], ["Ga", "4e", 0, 0, 0.3036], ["Ga", "4e", 0, 0, 0.397], ["Ga", "8g", 0, 0.5, 0.0484]], "relaxed_in": "r²SCAN", "starting_structure": "a calculated one from the Materials Project", "slab": {"atoms": 39, "thickness_A": 12.9, "surface_cell": {"a": 4.34, "b": 13.4, "gamma": 99.3}}}, "ground_state": {"method": "r²SCAN", "program": "dft", "energy_above_hull_meV_per_atom": 0, "magnetic_order": "none"}, "notes_on_the_results": {"notes": ["Another cut of this face gives 0.96 J/m², as the mean of its two sides.", "Another cut of this face gives 0.97 J/m²."]}, "run_times": {"this_property": ["The learned potential PET-OMat, first guess at the structure, which DFT may not use (13 atoms): 7 s on 4 vCPUs (AMD EPYC).", "The learned potential PET-OMat, screening and relaxations of candidate slabs, 4 runs: from 35 s (at most 112 atoms, 1 face) to 4.9 min (at most 112 atoms, 13 faces) on 16 vCPUs, summing to 8.6 min.", "r²SCAN relaxation in a fixed cell, 7 runs (cell with vacuum): from 19 s (13 atoms, 81 k-points, 7 steps) to 2.2 min (65 atoms, 18 k-points, 7 steps) on 16 vCPUs (AMD EPYC), summing to 8.5 min.", "r²SCAN single point, 10 runs: from 29 s (13 atoms, 845 k-points) to 2.2 min (39 atoms, 65 k-points, cell with vacuum) on 16 vCPUs (AMD EPYC), summing to 13 min.", "r²SCAN single point (13 atoms, 169 k-points, cell with vacuum): 41 s on 4 vCPUs (AMD EPYC).", "Together these used 8.2 vCPU-hours.", "These runs were for 7 cuts of its faces together."]}}